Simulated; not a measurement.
{"formula": "TiTa2Ir3", "space_group": "Cmmm", "property": "relaxed structure and formation energy", "method": {"name": "r²SCAN", "program": "dft", "known_error": "On alloys and other crystals with few anions or none in our tests, it missed measured formation enthalpies by 0.05 eV per atom and volumes by 1.5% on average. Its competing phases and elements may have used any of our builds. Put on one zero, their energies agreed within 0.13 meV per atom in nine of ten, but about one magnetic run in fifty ended in another state."}, "notes": ["A learned potential took the relaxation's first steps, and DFT finished it. No distortion of lower symmetry was looked for, except any that an order of spins or orbitals brings, so the crystal may be unstable against one.", "The values with spin–orbit coupling rest on a further run, with no atom moved. All the others leave it out.", "The hull is built from a list of measured and predicted phases of these elements, in the same method. Most of those were relaxed by a learned potential and then loosely by DFT, which in a few left the potential's cell as it was.", "In our tests the cohesive energies of 22 transition metals missed by 0.4 eV per atom on average, and a compound carries its elements' errors in proportion.", "The states at the Fermi level are averaged over about 0.1 eV.", "A label such as Ta1 counts that element's sites, in the structure's order.", "The formation energy is relative to ω-Ti (lower in r²SCAN than its usual form), bcc Ta and fcc Ir.", "Our list of phases has no other structure of this formula, so none was compared."], "values": {"formation_energy_eV_per_atom": -0.734, "energy_above_hull_meV_per_atom": 26, "cohesive_energy_eV_per_atom": 7.73, "band_gap_eV": 0.0, "states_at_fermi_level_per_eV_per_atom": 0.64, "unenhanced_sommerfeld_coefficient_mJ_per_K2_per_mol_of_atoms": 1.51, "density_g_per_cm3": 17.57, "volume_Å3_per_atom": 15.54, "magnetic_order": "none", "formation_energy_with_spin_orbit_eV_per_atom": -0.736, "band_gap_with_spin_orbit_eV": 0.0, "states_at_fermi_level_with_spin_orbit_per_eV_per_atom": 0.64, "dimensions_of_bonding": 3, "is_polar": false, "nearest_neighbours_Å": {"Ti–Ir": 2.67, "Ta–Ir": 2.7}, "neighbours": {"Ti": "8 Ir (2 at 2.67, 4 at 2.70 and 2 at 2.73 Å), 2 Ti at 2.84 Å and 2 Ta at 2.92 Å [cuboctahedron]", "Ta1": "8 Ir (4 at 2.70 and 4 at 2.71 Å) and 4 Ti at 2.92 Å [cuboctahedron]", "Ta2": "8 Ir at 2.83 Å and 4 Ta at 2.89 Å [cuboctahedron]", "Ta3": "8 Ir (6 at 2.82 and 2 at 2.83 Å) and 4 Ta (2 at 2.89 and 2 at 2.90 Å) [cuboctahedron]", "Ir1": "6 Ta (2 at 2.70, 2 at 2.82 and 2 at 2.83 Å), 2 Ti at 2.73 Å and 4 Ir at 2.90 Å [cuboctahedron]", "Ir2": "3 Ti (1 at 2.67 and 2 at 2.70 Å), 5 Ta (1 at 2.71, 2 at 2.82 and 2 at 2.83 Å) and 4 Ir (2 at 2.89 and 2 at 2.90 Å) [cuboctahedron]"}, "lowest_mixture_of_other_formulas": [{"formula": "TaIr", "space_group": "Cmcm", "share_of_atoms": 0.6, "formation_energy_eV_per_atom": -0.652, "structure_is_by_analogy": true}, {"formula": "Ti5TaIr6", "space_group": "Immm", "share_of_atoms": 0.4, "formation_energy_eV_per_atom": -0.923, "structure_is_from": "Alexandria"}], "energy_above_that_mixture_meV_per_atom": 26}, "structure": {"cell": {"a": 4.095, "b": 12.273, "c": 7.422}, "sites": [["Ti", "4i", 0, 0.3304, 0], ["Ta", "2a", 0, 0, 0], ["Ta", "2d", 0, 0, 0.5], ["Ta", "4j", 0, 0.3339, 0.5], ["Ir", "4l", 0, 0.5, 0.2375], ["Ir", "8n", 0, 0.167, 0.2379]], "relaxed_in": "r²SCAN", "before_relaxation": {"source": "a calculated one from the Alexandria database", "space_group": "Cmmm", "cell": {"a": 4.12, "b": 12.304, "c": 7.485}, "sites": [["Ti", "4i", 0, 0.3305, 0], ["Ta", "2a", 0, 0, 0], ["Ta", "2d", 0, 0, 0.5], ["Ta", "4j", 0, 0.3338, 0.5], ["Ir", "4l", 0, 0.5, 0.2391], ["Ir", "8n", 0, 0.167, 0.2392]]}}, "notes_on_the_results": {"notes": ["The TaIr in the mixture lies 11 meV per atom below a measured form, which is in space group Pmma (COD 1523600).", "No lower state came from starting with parallel or opposed spins."]}, "run_times": {"relaxation_and_ground_state": ["The learned potential PET-MAD, first guess at the structure, which DFT may not use (12 atoms): 13 s on 4 vCPUs (AMD EPYC).", "r²SCAN single point, 8 runs (12 atoms): from 13 s (162 k-points, light settings) to 33 s (480 k-points) on 4 vCPUs (AMD EPYC), summing to 3.0 min.", "r²SCAN single point, 4 runs (24 atoms, spin-polarised, light settings): from 19 s (81 k-points) to 27 s (96 k-points) on 16 vCPUs (AMD EPYC), summing to 91 s.", "r²SCAN relaxation, 2 runs (12 atoms): 16 s (480 k-points, 4 steps) and 19 s (216 k-points, 7 steps) on 16 vCPUs (AMD EPYC).", "r²SCAN single point with band energies (12 atoms, 240 k-points, bands at 204 k-points): 17 s on 16 vCPUs (AMD EPYC).", "r²SCAN single point with density of states (12 atoms, 96 k-points, 768-point k-mesh for the density of states): 9 s on 16 vCPUs (AMD EPYC).", "r²SCAN+SOC single point with density of states (12 atoms, 96 k-points, 768-point k-mesh for the density of states): 30 s on 16 vCPUs (AMD EPYC).", "Together these used 61 vCPU-minutes."]}}